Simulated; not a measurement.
{"title": "The residual resistivity of amorphous Ru45Al30N25", "composition, at.%": {"Ru": 45.0, "Al": 30.0, "N": 25.0}, "series": ["The residual resistivity of amorphous Ru–Al–N with Ru:Al about 3:2", "The residual resistivity of amorphous Ru–Al–N with about 25 at.% N"], "method": "The Kubo–Greenwood formula, summed by our own script on the levels and velocities of plane-wave PAW DFT in VASP 6.6.1, in r²SCAN, PBEsol and LDA, all on structures that PBEsol relaxed at 520 eV on 2×2×2 k-points. Each method has one self-consistent run on each cell, on 8 other inequivalent k-points, at 400 eV, with a Gaussian smearing of 0.1 eV and the PBE PAW datasets N, Al and Ru. The runs have no spin, and no moments were tried. A periodic cell conducts perfectly by itself, so each one's conductivity, as a mean over directions, was summed with an added scattering rate η of 0.1 to 0.5 eV (a Lorentzian's half width), and fitted to 1/(ρ + aη) + cη. The result is the cells' mean ρ, and the extrapolation is our own. The atoms are at rest, so it leaves out phonons, as well as grain boundaries, surfaces, spin–orbit coupling and localisation beyond the cell.", "structures found by": "Three glasses of 140 atoms in a cube were quenched on the learned potential PET-MAD-XS, which has no spin, with every mass set to 40 u. Each random packing was held at 4200 K for 4 ps, cooled to 1260 K at a fixed volume, in 20 ps, and then further at zero pressure. The learned potential PET-MAD relaxed its atoms, and PBEsol then relaxed those and its volume. That is a far faster quench than any real one, and a deposited film may be less dense, differently ordered, partly crystalline or of several phases.", "our tests": "We haven't tested the size of the glass's cell, or the speed of its quench.", "lab check": "This method missed its lab check on glasses. r²SCAN (or PBEsol, for one with moments) was off by a factor of 1.5 on average, where our limit for passing is 1.35, against the measured resistivities of 14 amorphous alloys of transition metals with Si, Al or N. It was too low for 12 of them, and sevenfold too low for the richest in Si. It also put two of Ti with Si in the wrong order, among three pairs that differ only in composition. All were of two elements, only one had N, and none had Cu, Ru, Rh, Ir, B, C, O or two transition metals.", "doubts": ["Some of these results are doubtful; see the notes after them."], "results": {"r²SCAN": {"the residual resistivity, in µΩ·cm": 262, "the same from each cell alone, µΩ·cm": [263, 269, 256], "the same from η of 0.2 to 0.6 eV, µΩ·cm": 255, "states at the Fermi level, per eV and atom": 0.51}, "PBEsol": {"the residual resistivity, in µΩ·cm": 244, "the same from each cell alone, µΩ·cm": [245, 249, 238], "the same from η of 0.2 to 0.6 eV, µΩ·cm": 238, "states at the Fermi level, per eV and atom": 0.56}, "LDA": {"the residual resistivity, in µΩ·cm": 243, "the same from each cell alone, µΩ·cm": [243, 248, 237], "the same from η of 0.2 to 0.6 eV, µΩ·cm": 237, "states at the Fermi level, per eV and atom": 0.56}}, "the methods' range, as % of their mean": 8, "the relaxed cells, in PBEsol": {"density, g/cm³": 7.54, "shortest and typical distance from an atom of the first element to the nearest of the second, Å": {"N–N": [2.58, 2.75], "N–Al": [1.8, 1.88], "N–Ru": [1.9, 2.07], "Al–Al": [2.47, 2.74], "Al–Ru": [2.37, 2.55], "Ru–Ru": [2.34, 2.52]}}, "the first cell": {"vectors, Å": [[12.073, 0.0, 0.0], [0.0, 12.073, 0.0], [0.0, 0.0, 12.073]], "atoms, Å": [["N", 7.37, 4.65, 9.14], ["N", 6.56, 5.41, 1.46], ["N", 10.65, 5.08, 10.24], ["N", 6.89, 2.82, 2.74], ["N", 3.86, 5.07, 10.11], ["N", 7.24, 2.9, 5.94], ["N", 2.25, 4.99, 0.93], ["N", 6.13, 3.39, 11.51], ["N", 4.62, 3.63, 4.72], ["N", 3.94, 6.12, 2.97], ["N", 0.43, 5.94, 5.71], ["N", 8.54, 6.43, 12.07], ["N", 5.39, 2.62, 9.1], ["N", 2.91, 8.05, 0.56], ["N", 11.23, 8.41, 9.79], ["N", 10.19, 8.98, 6.09], ["N", 10.03, 11.54, 2.58], ["N", 8.54, 9.21, 1.15], ["N", 1.15, 6.32, 10.79], ["N", 6.74, 5.49, 4.24], ["N", 11.18, 7.66, 0.51], ["N", 5.82, 8.02, 1.79], ["N", 5.71, 7.93, 4.57], ["N", 5.98, 7.86, 11.04], ["N", 8.07, 9.63, 3.87], ["N", 1.34, 3.11, 11.2], ["N", 2.19, 4.35, 3.9], ["N", 1.1, 6.92, 2.89], ["N", 4.37, 3.1, 1.88], ["N", 1.57, 2.35, 2.13], ["N", 10.57, 6.04, 3.41], ["N", 6.39, 11.06, 2.22], ["N", 6.06, 0.38, 10.84], ["N", 11.28, 4.63, 0.86], ["N", 10.84, 8.86, 3.4], ["Al", 10.36, 2.94, 7.21], ["Al", 2.29, 4.86, 11.13], ["Al", 0.67, 5.33, 3.77], ["Al", 11.84, 11.36, 10.11], ["Al", 2.36, 7.86, 10.85], ["Al", 5.79, 6.43, 2.9], ["Al", 6.54, 9.54, 5.18], ["Al", 8.41, 10.58, 11.94], ["Al", 7.99, 3.21, 11.19], ["Al", 9.4, 8.05, 12.01], ["Al", 0.82, 3.69, 0.95], ["Al", 3.66, 5.26, 4.72], ["Al", 6.43, 3.68, 4.39], ["Al", 3.98, 2.66, 6.16], ["Al", 11.94, 9.08, 11.55], ["Al", 11.58, 6.01, 11.68], ["Al", 5.64, 8.77, 7.83], ["Al", 8.48, 5.14, 1.39], ["Al", 2.54, 6.69, 1.71], ["Al", 8.27, 1.63, 8.76], ["Al", 5.05, 1.99, 10.9], ["Al", 0.72, 11.81, 0.47], ["Al", 5.99, 3.69, 1.27], ["Al", 10.96, 10.03, 7.5], ["Al", 3.25, 4.42, 2.37], ["Al", 11.47, 7.45, 2.38], ["Al", 9.3, 8.19, 4.63], ["Al", 7.65, 11.72, 3.81], ["Al", 9.52, 9.8, 2.57], ["Al", 0.87, 6.38, 8.93], ["Al", 3.19, 1.97, 1.11], ["Al", 1.72, 2.59, 4.05], ["Al", 3.38, 11.55, 0.42], ["Al", 7.02, 9.32, 2.23], ["Al", 1.28, 1.77, 6.75], ["Al", 2.08, 7.85, 4.16], ["Al", 5.64, 4.33, 9.88], ["Al", 4.59, 8.88, 0.62], ["Al", 9.08, 6.2, 6.68], ["Al", 6.62, 6.68, 5.7], ["Al", 11.79, 9.56, 4.91], ["Al", 6.72, 6.88, 0.37], ["Ru", 3.29, 10.09, 8.36], ["Ru", 2.15, 6.23, 6.5], ["Ru", 9.77, 7.52, 8.88], ["Ru", 0.79, 9.08, 8.79], ["Ru", 11.75, 1.69, 2.29], ["Ru", 4.24, 11.8, 9.98], ["Ru", 8.96, 11.37, 8.18], ["Ru", 6.24, 0.98, 2.34], ["Ru", 8.99, 10.81, 5.72], ["Ru", 10.77, 5.19, 8.29], ["Ru", 8.78, 5.55, 10.17], ["Ru", 0.41, 0.26, 4.64], ["Ru", 4.27, 0.15, 7.37], ["Ru", 7.35, 8.48, 9.74], ["Ru", 4.08, 10.3, 5.87], ["Ru", 6.7, 11.14, 7.14], ["Ru", 11.3, 1.12, 8.64], ["Ru", 2.95, 0.52, 5.17], ["Ru", 2.94, 4.57, 8.31], ["Ru", 8.21, 1.14, 6.22], ["Ru", 10.08, 0.45, 0.92], ["Ru", 4.82, 6.8, 9.91], ["Ru", 8.28, 8.84, 7.23], ["Ru", 0.65, 4.2, 7.03], ["Ru", 7.12, 6.37, 8.22], ["Ru", 4.11, 7.8, 5.84], ["Ru", 3.53, 2.24, 8.65], ["Ru", 7.07, 11.15, 9.82], ["Ru", 1.09, 11.15, 6.75], ["Ru", 1.77, 8.84, 6.4], ["Ru", 11.83, 1.75, 11.3], ["Ru", 8.06, 3.79, 7.49], ["Ru", 2.2, 10.37, 4.12], ["Ru", 2.04, 0.32, 2.56], ["Ru", 10.78, 0.42, 6.42], ["Ru", 6.06, 1.97, 7.4], ["Ru", 4.27, 1.86, 3.62], ["Ru", 10.15, 3.17, 9.89], ["Ru", 1.05, 2.73, 9.25], ["Ru", 4.74, 6.02, 7.46], ["Ru", 7.73, 0.95, 0.18], ["Ru", 4.44, 11.18, 2.78], ["Ru", 4.96, 9.46, 10.31], ["Ru", 8.69, 2.17, 2.42], ["Ru", 8.69, 5.84, 4.09], ["Ru", 9.75, 9.78, 10.0], ["Ru", 5.57, 0.25, 5.09], ["Ru", 10.51, 4.14, 2.82], ["Ru", 1.95, 0.21, 8.75], ["Ru", 3.09, 7.67, 8.32], ["Ru", 10.81, 5.12, 5.25], ["Ru", 11.97, 10.93, 2.62], ["Ru", 11.5, 2.61, 4.98], ["Ru", 9.57, 0.47, 10.48], ["Ru", 2.26, 9.78, 1.65], ["Ru", 10.04, 3.04, 0.57], ["Ru", 9.07, 3.24, 4.93], ["Ru", 1.96, 10.47, 10.77], ["Ru", 5.78, 11.29, 0.34], ["Ru", 4.29, 8.78, 3.42], ["Ru", 2.41, 1.35, 11.01], ["Ru", 9.93, 0.77, 4.06], ["Ru", 11.65, 7.35, 6.83]]}, "notes_on_the_results": {"doubts": ["Its elements have begun to part, on the scale of the whole cell, so the value may depend on the cell's size.", "A relaxation stopped early, with forces of up to 0.10 eV/Å and pressures of up to 0.1 GPa."]}, "run_times": ["melting and quenching, on the learned potential PET-MAD-XS, 3 runs (140 atoms): 887 to 1,122 s each on 4 vCPUs (AMD EPYC).", "relaxations with the learned potential PET-MAD, and not DFT, 3 runs (140 atoms): 14 to 19 s each on 4 vCPUs (Intel Xeon).", "PBEsol relaxation, in VASP, 9 runs (140 atoms): 216 to 3,334 s each on 32 vCPUs (AMD EPYC, Intel Xeon).", "r²SCAN single point with optical matrix elements, in VASP, 3 runs (140 atoms): 860 to 1,226 s each on 32 vCPUs (AMD EPYC, Intel Xeon).", "PBEsol single point with optical matrix elements, in VASP, 3 runs (140 atoms): 403 to 815 s each on 32 vCPUs (AMD EPYC, Intel Xeon).", "LDA single point with optical matrix elements, in VASP, 3 runs (140 atoms): 427 to 887 s each on 32 vCPUs (AMD EPYC, Intel Xeon)."]}